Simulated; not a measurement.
{"formula": "Ta4BC", "space_group": "P2/m", "property": "orbital make-up of the electronic states", "method": {"name": "r²SCAN, with Löwdin's projections of the states", "program": "our DFT code", "known_error": "In our tests on 61 crystals, our DFT code and VASP agreed within 0.05 eV on a centre and 1 point on a share nine times in ten, but another choice of orbitals often changes a share by 10 to 60% of itself, and typically moves a centre by 0.1 eV, or by 0.3 for an early metal's d and 0.7 for a metal's p."}, "notes": ["Our DFT code projects the states on free atoms' orbitals, made orthogonal by Löwdin's method, and our own script averages over energy, so counts and shares are approximate.", "A shell's centre is the mean energy of the middle 80% of its filled states, over all its element's atoms, and its marks are the means around their 10% and 90% points. Its count includes its share of the bonds, so a formally empty shell has one too.", "Energies are from the Fermi level, and states are counted down to −17 eV. A shell may have gaps between its marks, so its centre is a mean and needn't be a level. Weight in a distant band can pull a mark far out, and the centre too.", "Densities of states are of both spins, and are converged to about 5%, except beside narrow peaks and in dips. Those at the Fermi level are averaged over about 0.1 eV, so beside a steep edge they take in its tail.", "The rest of the states lies in shells that aren't named, such as most elements' outer s, or in no orbital, as between the atoms. Most metals' empty p shells aren't projected on, so their neighbours' counts and shares take in part of that weight.", "These states are calculated without spin–orbit coupling, which would split Ta 5d."], "structure": {"cell": {"a": 4.992, "b": 3.125, "c": 5.449, "beta": 90.92}, "sites": [["Ta", "2m", 0.2533, 0, 0.3396], ["Ta", "2n", 0.2592, 0.5, 0.8343], ["B", "1a", 0, 0, 0], ["C", "1f", 0, 0.5, 0.5]], "relaxed_in": "r²SCAN", "starting_structure": "a calculated one from the Alexandria database"}, "values": {"filled_shells": {"Ta 5d": {"electrons_per_atom": 3.8, "centre_eV": -2.49, "lower_mark_eV": -6.3, "upper_mark_eV": -0.5}, "B 2p": {"electrons_per_atom": 2.6, "centre_eV": -3.12, "lower_mark_eV": -5.6, "upper_mark_eV": -1.1}, "C 2p": {"electrons_per_atom": 3.3, "centre_eV": -4.35, "lower_mark_eV": -6.0, "upper_mark_eV": -2.1}}, "states_at_the_fermi_level_per_eV_per_atom": 0.51, "mean_states_per_eV_per_atom_in_ranges_from_the_fermi_level": {"−1.5 to 0 eV": 0.7, "−0.3 to 0 eV": 0.67, "0 to 0.3 eV": 0.37, "0 to 1.5 eV": 0.31}, "shares_at_the_fermi_level_percent": {"Ta 5d": 77, "B 2p": 5, "C 2p": 3, "the rest": 14}, "states_at_the_fermi_level_per_eV_per_atom_of_its_element": {"Ta 5d": 0.59, "B 2p": 0.16, "C 2p": 0.1}}, "ground_state": {"method": "r²SCAN", "program": "our DFT code", "energy_above_hull_meV_per_atom": 85, "magnetic_order": "none"}, "notes_on_the_results": {"notes": ["Within 1.5 eV of the Fermi level the density of states, per eV and atom and averaged over about 0.1 eV, is highest (1.12) at the lower end of that range. Within 1.5 eV of the Fermi level it is lowest (0.15) at +0.45 eV."]}, "run_times": {"this_property": ["Our DFT code, r²SCAN single point with density of states (6 atoms, 539 k-points, 3,276-point k-mesh for the density of states): 14 s on 16 vCPUs (AMD EPYC)."]}}